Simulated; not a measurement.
{"film": "amorphous In–Ga–Zn oxide (In:Ga:Zn = 2:1:3)", "defect": "one added H", "method": "Plane-wave PAW DFT in VASP 6.6.1, with the potentials In_d, Ga_d_GW, Zn, O and H, at 450 eV, in a periodic amorphous cell of about 72 metal atoms, made self-consistent at the one k-point (¼, ¼, ¼). Each run begins with a rough one in PBEsol, which in a charged cell gives a BRMIX warning, as it starts from neutral atoms. Every run is a single point at a structure that r²SCAN relaxed in our DFT code, in a cell that a learned potential had quenched. A defect's structure is a minimum from a search about one site. It needn't be the lowest there, nor its charge the stable one. The cell has one defect for about 100 O, and a uniform background cancels any charge. Its O are matched to the perfect film's by the least movement, which also names any vacant site, and a distance from the defect is from the nearest of that site and its H. r²SCAN and LAK are meta-GGAs, and HSE06 is a screened hybrid. A quadrupole coupling, as NMR sees it, is C_Q = eQV_zz/h, where V_zz is the largest principal value in size of the electric field gradient at the nucleus, with the atoms at rest and no spin. η is that tensor's asymmetry, from 0 to 1, and near 1 the sign of C_Q means little. Q is 2.85783 for ²H, −25.58 for ¹⁷O, 772 for ¹¹⁵In, 107 for ⁷¹Ga and 122 for ⁶⁷Zn, in mb (Pyykkö, Mol. Phys. 116, 1328, 2018), the last good to 8%. The cores are frozen, so their polarisation is left out. The atoms described are any H, any hydroxyl's O, the nearest metal to any H on metal and, where electrons are trapped, the nearby metal or pair of metals whose spheres gain most s electrons in r²SCAN. Beside an H, those must also match the metals that hold the electrons in our DFT code. If that leaves no O or no metal, the most changed one is added, which is that within 4 Å whose 1s level the defect moves most, up or down. In, Ga and Zn count as bonded to O within 2.65, 2.35 and 2.5 Å, and to H within 2.45, 2.2 and 2.25, and H to O within 1.3.", "film's_making": "The film is modelled by 7 cubic, periodic and stoichiometric cells of 162 atoms, with no surface and no hydrogen of their own. A learned potential cooled each from a melt, at 10 K/ps from 1,900 to 700 K, at no pressure. 3 more of this film's cells were dropped for beginning to crystallise. r²SCAN relaxed the cells to zero pressure, though a cube keeps a shear stress of about 1 GPa, and aged them: it put a vacancy (neutral, and +2) or a proton at each O, or a hydride beside each metal atom, relaxed, undid that and relaxed again, and kept any form that was over 0.04 eV lower with no O–O or metal–metal bond. A wider search can still find lower ones. A sputtered or ALD film isn't made so, and its structure may differ.", "known_errors": "Against PySCF's r²SCAN with all electrons in 11 small molecules, the gradients at In, Ga and Zn were on average 10 to 12% too small with the usual potentials, and 2 to 4% with semicore ones, which free the next s and p shells. With either they were about 4% too small at O, and 3% too large at H. In four cells of amorphous InGaZnO₄, semicore potentials raised In's by 10%, Ga's by 9% and Zn's by 4%. No value here is corrected for that. In five defects' cells with the usual potentials, a cutoff of 600 eV or four k-points moved an element's in r²SCAN by under 1% on average. No larger cell was tried, and no second code has repeated a film.", "lab_check": "Against seven measured couplings of Zn, Ga and O in crystalline oxides and hydroxides, r²SCAN's median miss was 20%, which misses our bar of 15%, LAK's 20% and HSE06's 18%. r²SCAN's were 20 to 26% too small at three Ga, 43% at the one Zn, and up to 17% too large at three O. With semicore potentials, which we tried afterwards, its median miss was 18%. We found none at In or H, or in a film.", "series": "Quadrupole couplings: added H atoms in amorphous In–Ga–Zn oxide (In:Ga:Zn = 2:1:3)", "cell": {"name": "cell 4, site 155", "atoms_with_no_defect": "In24 Ga12 Zn36 O90", "side_Å": 12.63, "film's_density_g/cm³": 6.06}, "charge": "−1", "hydrogen_is": "a hydroxyl", "atoms_within_4_Å_of_the_defect_or_described_below,_by_their_numbers_in_this_cell,_xyz_in_Å": "H 162: 0.00 0.00 0.00; O 98: -0.46 -0.87 -0.22; O 155: 0.87 1.34 0.35; Ga 34: 1.02 -1.80 -1.10; O 139: 1.38 -0.27 -2.11; In 5: -1.30 -1.74 1.55; Zn 40: -0.40 2.67 -0.47; O 82: 0.54 -0.82 2.56; O 96: -1.21 1.60 -1.99; In 19: 0.59 1.44 2.45; In 1: 2.71 1.03 -0.92; O 95: 2.09 -2.23 0.44; In 11: -2.91 0.89 0.60; Zn 48: 0.48 1.39 -2.82; Zn 69: -2.19 -0.12 -2.36; O 83: -3.01 -0.68 1.95; O 107: -3.57 -0.24 -1.00; O 111: 0.19 -3.36 -1.60; In 7: 2.75 -1.21 2.22; O 108: -2.46 -2.93 -0.12; O 160: -1.43 3.47 0.99; O 116: 3.87 0.05 0.68", "about_this_form": ["This form is a minimum in r²SCAN, but not in HSE06. Relaxing it in HSE06 in our DFT code led to another structure, with a move of 1.0 Å and a formation energy about 0.2 eV lower. All values here, HSE06's included, are at r²SCAN's structure.", "In r²SCAN this form's highest filled level lies over the conduction edge or within 0.3 eV of it, so in a larger cell the band may take its electrons.", "Its H is bonded as at charge +1, and metals nearby trap the two further electrons. Except in Ga-rich films with no In, such forms nearly always lie over their site's form at +1 in HSE06, even with the Fermi level at the conduction edge."], "nuclei": [{"nucleus": "²H of atom 162", "is": "a hydroxyl's H", "neighbours_(and_how_many_O_each_metal_has)": "nearest O at 1.011 and 1.63 Å; its O has Ga at 1.95 Å (5 O), In at 2.15 Å (6 O)", "C_Q_MHz": {"r²SCAN": 0.168, "LAK": 0.164, "HSE06": 0.168}, "η": {"r²SCAN": 0.12, "LAK": 0.12, "HSE06": 0.12}}, {"nucleus": "¹⁷O of atom 98", "is": "a hydroxyl's O", "neighbours_(and_how_many_O_each_metal_has)": "Ga at 1.95 Å (5 O), In at 2.15 Å (6 O); H at 1.011 Å", "from_the_defect_Å": 1.01, "in_the_perfect_film": "Ga at 1.87 Å (5 O), In at 2.10 Å (6 O), In at 2.12 Å (5 O)", "moved_from_there_Å": 0.19, "in_the_perfect_film_in_r²SCAN": {"C_Q_MHz": 5.19, "η": 0.91}, "C_Q_MHz": {"r²SCAN": 4.51, "LAK": 4.47, "HSE06": 4.63}, "η": {"r²SCAN": 0.72, "LAK": 0.87, "HSE06": 0.69}}, {"nucleus": "¹¹⁵In of atom 11", "is": "a metal with a share of the trapped electrons", "neighbours": "O at 2.07 and 2.07 Å; nearest metal Zn at 2.67 Å", "from_the_defect_Å": 3.11, "in_the_perfect_film": "O at 2.09, 2.10, 2.11, 2.12 and 2.25 Å; nearest metal Zn at 2.89 Å", "moved_from_there_Å": 1.14, "s_electrons_gained_in_r²SCAN": 0.31, "in_the_perfect_film_in_r²SCAN": {"C_Q_MHz": 159, "η": 0.93}, "C_Q_MHz": {"r²SCAN": 543, "LAK": 550, "HSE06": 564}, "η": {"r²SCAN": 0.53, "LAK": 0.61, "HSE06": 0.57}}], "other_atoms_within_4_Å": {"columns": "the atom (and its neighbours), its distance from the defect in Å, C_Q in MHz in the perfect film in r²SCAN, the same here in r²SCAN, LAK and HSE06, and η here in r²SCAN", "rows": ["O 155 (In2Zn) 1.63 4.40 3.34 3.14 3.51 0.84", "Ga 34 (5 O) 2.34 -12.0 -14.6 -14.7 -15.2 0.09", "O 139 (In2GaZn) 2.53 2.65 2.57 2.47 2.65 0.81", "In 5 (6 O) 2.67 -339 -316 -316 -338 0.45", "Zn 40 (4 O, was 5 O) 2.74 27.2 -7.9 -8.3 -8.4 0.62", "O 82 (In3Ga) 2.75 2.11 1.68 1.63 1.74 0.89", "O 96 (Zn4, was InZn4) 2.83 1.11 -1.79 -1.68 -1.86 0.93", "In 19 (5 O) 2.90 -259 -222 -221 -238 0.78", "In 1 (6 O) 3.04 -131 -152 -151 -160 0.76", "O 95 (InGa2Zn) 3.09 -2.17 -2.46 -2.36 -2.55 0.95", "Zn 48 (4 O) 3.19 20.0 22.6 22.9 23.3 0.74", "Zn 69 (4 O) 3.23 22.1 12.3 12.6 12.7 0.92", "O 83 (In3) 3.64 5.34 -4.20 -4.07 -4.57 0.93", "O 107 (In2Zn2) 3.72 -2.04 1.63 1.59 1.66 0.94", "O 111 (InGa2) 3.72 3.96 3.76 3.44 4.02 0.28", "In 7 (6 O) 3.74 212 213 212 223 0.68", "O 108 (In2GaZn) 3.83 3.06 -2.34 -2.26 -2.44 0.86", "O 160 (In2Zn2) 3.88 3.11 -2.03 -1.99 2.16 0.95", "O 116 (In2GaZn) 3.93 2.64 -2.06 -1.98 -2.09 0.89"]}, "run_times": ["r²SCAN ground state, with core levels and field gradients, in VASP, 2 runs (162 to 163 atoms): 601 to 672 s each on 16 vCPUs (AMD EPYC, Intel Xeon).", "LAK ground state, with core levels and field gradients, in VASP (163 atoms): 743 s on 16 vCPUs (AMD EPYC).", "HSE06 ground state, with core levels and field gradients, in VASP (163 atoms): 4,410 s on 16 vCPUs (AMD EPYC)."]}